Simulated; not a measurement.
{"formula": "La2Ga3Al5", "space_group": "Ibam", "property": "electric field gradients and quadrupole couplings", "method": {"name": "r²SCAN", "program": "dft", "known_error": "In our tests on 74 crystals, 83 quadrupole couplings of various elements lay typically 10% from the measured ones, and within 25% four times in five, though small ones can be far off."}, "notes": ["The gradients are for atoms at rest. Vzz is the tensor's principal value of largest size. A coupling is the size of eQVzz/h, for the isotope's tabulated quadrupole moment Q (Stone, IAEA, INDC(NDS)-0833, 2021). A site's number counts its element's sites in the structure's order."], "caution": "Some of these results are doubtful; see the notes after them.", "structure": {"cell": {"a": 10.808, "b": 12.398, "c": 6.17}, "sites": [["La", "8j", 0.2431, 0.1262, 0], ["Ga", "4a", 0, 0, 0.25], ["Ga", "8j", 0.1403, 0.3811, 0], ["Al", "4b", 0.5, 0, 0.25], ["Al", "8g", 0, 0.2632, 0.25], ["Al", "8j", 0.1259, 0.871, 0]], "relaxed_in": "r²SCAN", "starting_structure": "a calculated one from the Alexandria database"}, "values": {"sites": {"La": {"Vzz_1e21_V_per_m2": 3.44, "asymmetry": 0.08, "isotope": "139La", "quadrupole_coupling_size_MHz": 17.1, "highest_NQR_line_MHz": 3.67}, "Ga1": {"Vzz_1e21_V_per_m2": -6.37, "asymmetry": 0.12, "isotope": "69Ga", "quadrupole_coupling_size_MHz": 26.4, "highest_NQR_line_MHz": 13.2}, "Ga2": {"Vzz_1e21_V_per_m2": -0.61, "asymmetry": 0.24, "isotope": "69Ga", "quadrupole_coupling_size_MHz": 2.51, "highest_NQR_line_MHz": 1.27}, "Al1": {"Vzz_1e21_V_per_m2": -1.18, "asymmetry": 0.4, "Vzz_axis": "along a", "isotope": "27Al", "quadrupole_coupling_size_MHz": 4.2, "highest_NQR_line_MHz": 1.22}, "Al2": {"Vzz_1e21_V_per_m2": -1.68, "asymmetry": 0.04, "Vzz_axis": "at 58° to its shortest bond (to Ga)", "isotope": "27Al", "quadrupole_coupling_size_MHz": 5.95, "highest_NQR_line_MHz": 1.79}, "Al3": {"Vzz_1e21_V_per_m2": 0.55, "asymmetry": 0.21, "Vzz_axis": "at 18° to its shortest bond (to Ga)", "isotope": "27Al", "quadrupole_coupling_size_MHz": 1.95, "highest_NQR_line_MHz": 0.579}}}, "ground_state": {"method": "r²SCAN", "program": "dft", "energy_above_hull_meV_per_atom": 25, "magnetic_order": "none"}, "notes_on_the_results": {"notes": ["By Löwdin's projections, Al1's p orbital along the axis of Vzz holds 0.73 electrons, and the two across it 0.64 each on average; Al2's p orbital along the axis of Vzz holds 0.77 electrons, and the two across it 0.65 each on average; Al3's p orbital along the axis of Vzz holds 0.71 electrons, and the two across it 0.75 each on average. These counts move charge from anions to cations, so they compare only between sites with like neighbours, and to about 0.03 electron. In our tests an imbalance of under 0.2 electron followed the gradient poorly.", "At La, Ga1 and Ga2, a coarser mesh of k-points may change the gradient by up to a quarter, or by 0.04 × 10²¹ V/m² where it is small."]}, "run_times": {"this_property": ["r²SCAN single point with electric field gradients, 2 runs (20 atoms): 21 s (256 k-points) and 23 s (540 k-points) on 16 vCPUs.", "r²SCAN single point (20 atoms, 256 k-points): 25 s on 16 vCPUs (AMD EPYC).", "Together these used 18 vCPU-minutes."]}}